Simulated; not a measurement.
{"formula": "Ra2HgO2Br2", "space_group": "C2/m", "property": "refractive index and optical absorption", "method": {"name": "r²SCAN+rVV10 by independent particles, moved to HSE06's gap, without excitons, local fields, phonons or spin–orbit coupling", "program": "dft", "known_error": "In our tests on 54 crystals with direct gaps over 1.2 eV, it missed the refractive index measured below the gap by 3% on average, while Abbe numbers were about a quarter too high, and absorption near the edge was often only half the measured."}, "notes": ["If p, d or f levels of Hg form a band edge, spin–orbit coupling mixes them, which can brighten a weak or forbidden transition, though not one that parity forbids, and can shrink the spread between polarisations.", "The remaining notes are on the crystal's structure and ground state.", "Nearly all the compounds of Ra from which the hull is built are copies of like elements' compounds, so a missing competing phase is likelier than usual.", "The gap in r²SCAN+rVV10 is typically 20 to 30% too narrow, by our tests."], "caution": "Some of these results are doubtful; see the notes after them.", "structure": {"cell": {"a": 12.27, "b": 4.371, "c": 8.486, "beta": 121.69}, "sites": [["Ra", "4i", 0.1919, 0, 0.754], ["Hg", "2a", 0, 0, 0], ["O", "4i", 0.1809, 0, 0.0635], ["Br", "4i", 0.4272, 0, 0.6424]], "relaxed_in": "r²SCAN+rVV10", "starting_structure": "a guess, made by putting other elements into another crystal's structure, with its cell estimated from like compounds, by learned potentials and a fit to DFT's volumes"}, "values": {"refractive_index_at_long_wavelengths": 1.91, "electronic_permittivity": 3.63, "refractive_index_at_589_nm": 1.94, "refractive_index_at_589_nm_by_polarisation": {"along b": 1.91, "nearly perpendicular to the ab plane": 1.92, "at 5° from a": 2.0}, "birefringence_at_long_wavelengths": 0.075, "birefringence_at_589_nm": 0.08, "abbe_number": 34, "onset_of_direct_absorption_at_1_per_μm_eV": 4.95, "onset_above_band_gap_eV": 0.37, "onset_of_direct_absorption_at_10_per_μm_eV": 5.56, "direct_absorption_at_589_nm_per_μm": 0, "efficiency_of_an_ideal_solar_cell_0.5_μm_thick_by_direct_absorption_percent": 0.0}, "ground_state": {"method": "r²SCAN+rVV10", "program": "dft", "energy_above_hull_meV_per_atom": 0, "magnetic_order": "none"}, "notes_on_the_results": {"notes": ["Every transition is moved up by 0.97 eV, which makes the least direct gap 4.89 eV, as in HSE06. The band gap in HSE06 is 4.58 eV, and without phonons nothing is absorbed between the two.", "The transition across r²SCAN+rVV10's least direct gap, at Γ, is forbidden or nearly so: its Kane energy 2|p|²/m is under 0.01 eV. The first transition at that point whose mean Kane energy is 1 eV or more lies 0.12 eV higher.", "Some polarisation reaches 1 per μm at 4.92 eV, and at 5.35 eV all of them do, a spread of 0.43 eV. The first polarisation lies along b and the last nearly perpendicular to the bc plane, 90° apart.", "Up to 12 eV, the mean ε₂, smoothed by 0.1 eV, has peaks of 1.3 at 5.7 eV, 6.6 at 7.4 eV and 5.2 at 8.7 eV.", "Spin–orbit coupling, which is left out, narrows the least direct gap by 0.13 eV, and may move the onsets by as much.", "The onsets share the error of HSE06's gap. In our tests on crystals other than halides to which it gave 4 to 6 eV, HSE06 missed 14 measured band gaps by 0.4 eV on average, nearly always too narrow, and 28 edges of absorption by as much, either way."]}, "run_times": {"this_property": ["HSE06 single point with band energies (7 atoms, 30 k-points, bands at 6 k-points): 11 s on 16 vCPUs (Intel Xeon).", "r²SCAN+rVV10 single point with independent-particle optics, 2 runs (7 atoms, 108 k-points): 66 s (1 k-point for the optics, 28 empty bands) and 5.9 min (46 empty bands, k·p interpolation between the k-points) on 4 vCPUs (Intel Xeon).", "Together these used 31 vCPU-minutes."]}}